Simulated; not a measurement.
{"formula": "AmPd2Au3", "space_group": "P6/mmm", "property": "electric field gradients and quadrupole couplings", "method": {"name": "r²SCAN", "program": "our DFT code", "known_error": "These runs use our DFT code's usual PAW data, as the ground state did."}, "notes": ["The gradients are for atoms at rest. Vzz is the tensor's principal value of largest size. A coupling is the size of eQVzz/h, for the isotope's tabulated quadrupole moment Q (Stone, IAEA, INDC(NDS)-0833, 2021).", "Spin–orbit coupling is left out, which can move the gradients at and beside Am and Au. In our tests it moved some heavy elements' by next to nothing, and Bi's in Bi₂Se₃ by over half.", "The gradients are those of the magnetic state, whose order, uneven filling of the orbitals or slight distortion can give a site a gradient or an asymmetry that the structure's symmetry forbids. Where it makes a site's atoms differ, the largest is given. An NQR line leaves out the hyperfine field of that order, which would split it.", "The remaining notes are on the crystal's structure and ground state.", "Nearly all the compounds of Am from which the hull is built are copies of like elements' compounds, so a missing competing phase is likelier than usual.", "A partly filled 5f shell has several states in r²SCAN, and a calculation can end in one that is up to 0.1 eV per atom above the lowest, with another gap and another ranking of the magnetic orders. In our tests, r²SCAN's volumes for metals with moments on americium ran from 4 to 15% too large. In our tests against measurement, r²SCAN bound trivalent americium too weakly, by about 0.8 eV for each Am atom, and tetravalent by 0.4. So it can make americium divalent where it really isn't.", "The ground state's moments on americium are the spins alone, without the orbital moments that spin–orbit coupling brings. In trivalent americium, the usual kind, the orbital moment cancels the spin, so americium may really have no moment.", "DFT can miss strong correlation in the 5f bands of americium, so the real states at the Fermi level may be quite different.", "r²SCAN can give a metal moments that are too large, or that the real one lacks, and can choose the wrong order."], "caution": "Some of these results are doubtful; see the notes after them.", "values": {"sites": {"Am": {"Vzz_1e21_V_per_m2": null}, "Pd": {"Vzz_1e21_V_per_m2": -7.14, "asymmetry": 0.0, "isotope": "105Pd", "quadrupole_coupling_size_MHz": 114, "highest_NQR_line_MHz": 34.2}, "Au": {"Vzz_1e21_V_per_m2": -23.7, "asymmetry": 0.93, "Vzz_axis": "at right angles to c", "isotope": "197Au", "quadrupole_coupling_size_MHz": 314, "highest_NQR_line_MHz": 178}}}, "structure": {"cell": {"a": 5.482, "c": 4.55}, "sites": [["Am", "1a", 0, 0, 0], ["Pd", "2c", "1/3", "2/3", 0], ["Au", "3g", 0.5, 0, 0.5]], "relaxed_in": "r²SCAN", "starting_structure": "a guess, made by putting other elements into another crystal's structure, with its cell estimated from like compounds, by learned potentials and a fit to DFT's volumes"}, "ground_state": {"method": "r²SCAN", "program": "our DFT code", "energy_above_hull_meV_per_atom": 0, "magnetic_order": "antiferromagnetic", "kind_of_order_is_decided_in_this_method": false}, "notes_on_the_results": {"notes": ["In 10²¹ V/m², Vzz comes out as +20.9 (asymmetry 0.00) at Am. That isn't given as a value, since the f shell may be partly filled, and this calculation can't be relied on for which of its orbitals are filled.", "By Löwdin's projections in our DFT code, Au's d orbitals hold 9.68 electrons, and dxy + dx²−y² − (dxz + dyz)/2 − dz² is +0.03, with z along the axis of Vzz. These counts move charge from anions to cations, so they compare only between sites with like neighbours, and to about 0.03 electron. A positive imbalance makes Vzz more positive, but uneven p orbitals, which aren't counted, often outweigh it.", "The gradient at Pd is what is left of large parts that cancel. In our repeats of gradients over 0.3 × 10²¹ V/m² that passed our other checks, our DFT code's and VASP's sizes differed by over a quarter at 3 of 36 sites of Pd.", "The gradient at Au is less sure than the known error says. Those of linear gold(I) were 11 to 38% too small, and those of square-planar gold(III) up to 1.9 mm/s off, most of all where the measured one is near zero.", "At Pd, a coarser mesh of k-points may change the gradient by up to a quarter, or by 0.04 × 10²¹ V/m² where it is small.", "Where the asymmetry is near 1, Vzz's sign and axis say little.", "The remaining notes are on the crystal's structure and ground state.", "The magnetic order is undecided, since the lowest states are too close to rank with confidence.", "Spin–orbit coupling takes the ground state's density of states at the Fermi level from 0.67 to 0.83 per eV per atom. So large a change may come from a sharp peak, and is then unreliable."]}, "run_times": {"this_property": ["Our DFT code, r²SCAN single point with electric field gradients (12 atoms, 768 k-points, spin-polarised): 2.8 min on 16 vCPUs (Intel Xeon).", "Our DFT code, r²SCAN single point with electric field gradients on a coarser k-mesh as a check (12 atoms, 360 k-points, spin-polarised): 85 s on 16 vCPUs (Intel Xeon).", "Our DFT code, r²SCAN single point (12 atoms, 600 k-points, spin-polarised): 64 s on 16 vCPUs (Intel Xeon).", "Together these used 85 vCPU-minutes."]}}